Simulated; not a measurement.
{"formula": "BaNi2Ir", "space_group": "R-3m", "property": "Mössbauer parameters", "of": {"nucleus": "193Ir"}, "method": {"name": "r²SCAN", "program": "dft", "known_error": "These runs use the DFT code's usual PAW data, as the ground state did."}, "notes": ["The hyperfine field rests on the calculated magnetic order, leaves out its orbital and dipolar parts, which can be as large, and isn't given as a value. It has hardly been tested at this nucleus, and may be several times off.", "Spin–orbit coupling is left out, which can move the gradients at and beside Ir. In our tests it moved some heavy elements' by next to nothing, and Bi's in Bi₂Se₃ by over half.", "The gradients are those of the magnetic state, whose order, uneven filling of the orbitals or slight distortion can give a site a gradient or an asymmetry that the structure's symmetry forbids.", "The remaining notes are on the crystal's structure and ground state.", "The magnetic orders were compared without spin–orbit coupling, which is strong on Ir, and can change which is lowest."], "caution": "The crystal's structure or ground state is in some doubt; see the notes after the results.", "values": {"sites": {"Ir": {"isomer_shift_mm_per_s": 1.77, "quadrupole_splitting_mm_per_s": 2.63, "Vzz_1e21_V_per_m2": 17.0, "asymmetry": 0, "Vzz_axis": "along c", "contact_hyperfine_field_T": null}}}, "structure": {"cell": {"a": 4.202, "c": 16.267}, "sites": [["Ba", "3a", 0, 0, 0], ["Ni", "6c", 0, 0, 0.1803], ["Ir", "3b", 0, 0, 0.5]], "relaxed_in": "r²SCAN", "starting_structure": "a calculated one from the Alexandria database"}, "ground_state": {"method": "r²SCAN", "program": "dft", "energy_above_hull_meV_per_atom": 26, "magnetic_order": "ferromagnetic", "kind_of_order_is_decided_in_this_method": false}, "notes_on_the_results": {"notes": ["The parameters are for atoms at rest. Velocities are for the γ ray of 73 keV. The splitting has the sign of eQVzz, for the ground level's tabulated quadrupole moment Q of +751 mb (Stone, IAEA, INDC(NDS)-0833, 2021).", "At Ir the calculation gives a contact hyperfine field of −10.9 T, counted as positive along the crystal's net spin moment.", "By Löwdin's projections in the DFT code, Ir's d orbitals hold 8.08 electrons, and dxy + dx²−y² − (dxz + dyz)/2 − dz² is −0.40, with z along the axis of Vzz. These counts move charge from anions to cations, so they compare only between sites with like neighbours, and to about 0.03 electron. A positive imbalance makes Vzz more positive, but uneven p orbitals, which aren't counted, often outweigh it.", "The isomer shift is against Ir metal, from the density at the nucleus by a straight line that is fitted to the measured shifts of 7 sites. So few sites make the known error itself unsure, and five of them are complex ions, which we calculated in salts of our own choice.", "The remaining notes are on the crystal's structure and ground state.", "The magnetic order is undecided, since the lowest states are too close to rank with confidence. DFT often gives a metal weak moments that the real one lacks, so this one's may not be real."]}, "run_times": {"this_property": ["r²SCAN single point with electric field gradients (4 atoms, 12,544 k-points, spin-polarised): 2.0 min on 16 vCPUs (Intel Xeon).", "r²SCAN single point with electric field gradients on a coarser k-mesh as a check (4 atoms, 5,324 k-points, spin-polarised): 3.6 min on 4 vCPUs (Intel Xeon).", "r²SCAN single point (4 atoms, 2,704 k-points, spin-polarised): 33 s on 16 vCPUs (AMD EPYC).", "Together these used 55 vCPU-minutes."]}}